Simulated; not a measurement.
{"formula": "Sc2Si2O7", "space_group": "C2/m", "property": "point defect", "of": {"defect": "interstitial H"}, "method": {"name": "r²SCAN supercell at one k-point, searched from several starting structures in PBEsol, corrected for its size, and set against HSE06's band edges", "program": "VASP 6.6.1, with our DFT code for the band edges and the permittivity, and pydefect 0.10.1 for the correction", "known_error": "Hydrogen's levels were 0.07 eV from measured ones on average in eight semiconductors, though in wide gaps it came out deep where a shallow state is also seen; formation energies were 0.5 eV off for Schottky and Frenkel pairs, nearly all in halides, and a like calculation of neutral oxygen vacancies was 0.8 eV off."}, "notes": ["Charges from +1 to −1 were calculated, in a supercell of 88 atoms whose images lie 10.2 Å apart. There, at one mean-value k-point, away from Γ, VASP relaxed eleven defect structures with PBEsol, and then, with r²SCAN, the best at each charge that the defect held. A relaxation stops, often at its first step in the second functional, once it is predicted to gain under 4 meV more in the first or 8 meV in the second, and that gain is counted. One that runs out of steps may have up to 50 meV left. The size correction (after Kumagai and Oba) uses a static permittivity of 8.6 to 11.3 by axis.", "Only its likeliest places were calculated, so a lower one may have been missed. Only the nearest neighbours are listed, so longer bonds may be left out. HSE06 often makes so wide a gap too narrow, by a few tenths of an eV or, in the widest, by over 2 eV, so levels may lie further from one edge or both than is given, and one just inside the true gap may be missed. The edges' error also passes into the formation energies of charged states, and of those with a shallow or localised carrier.", "The remaining notes are on the crystal's structure and ground state.", "The gap in r²SCAN is typically 20 to 30% too narrow, by our tests."], "caution": "Some of these results are doubtful; see the notes after them.", "values": {"host_band_gap_eV": 6.39, "stable_charges": [1, -1], "transition_levels": [{"charges": "+1/-1", "above_valence_band_eV": 4.46, "below_conduction_band_eV": 1.93}], "formation_energy_with_fermi_level_at_valence_band_top_eV": {"+1": -2.09, "-1": 6.83}, "formation_energy_with_fermi_level_in_mid_gap_eV": 1.11, "growth_for_these_energies": {"favours_the_defect": "most", "chemical_potentials_from_elements_at_0_K_eV": {"H": -0.71}, "in_equilibrium_with": ["H₂ gas at 1000 K and 1 bar"]}}, "structure": {"cell": {"a": 6.514, "b": 8.5, "c": 4.688, "beta": 102.81}, "sites": [["Sc", "4g", 0, 0.3097, 0], ["Si", "4i", 0.2239, 0, 0.408], ["O", "2c", 0, 0, 0.5], ["O", "4i", 0.3939, 0, 0.7204], ["O", "8j", 0.2359, 0.1575, 0.2131]], "relaxed_in": "r²SCAN", "starting_structure": "a measured one from the Crystallography Open Database"}, "ground_state": {"method": "r²SCAN", "program": "our DFT code", "energy_above_hull_meV_per_atom": 0, "magnetic_order": "none"}, "notes_on_the_results": {"notes": ["Aligned by the mean electrostatic potential, HSE06's valence-band top lies 0.80 eV below r²SCAN's, and its conduction-band bottom 0.61 eV above r²SCAN's, whose gap is 4.98 eV with the supercell's settings. Unless it is said below, a deep level stays put while those edges move, so its depth changes by that edge's shift.", "The level (+1/−1) takes more than one electron at once (negative U), and there the charge 0 lies 0.75 eV higher with its electron self-trapped (and its self-interaction taken out).", "At a charge of +1, it has 1 O at 1.08 Å. At a charge of −1, it has 1 Si at 1.64 Å and 1 Sc at 2.04 Å.", "These further numbers aren't settled. The distortion that traps the electron costs 1.05 eV, so that its light would peak at 4.16 eV.", "With the Fermi level at the valence-band top, the formation energy is 3.12 eV at a charge of 0. By these runs that charge is never stable.", "H₂ is taken as no richer than at 1000 K and 1 bar, and all else is at 0 K. Steam and hydrogen's other gaseous compounds are counted only as solids at 0 K, so in a crystal that hydrogen reduces easily the true formation energy is higher. With the Fermi level less than 2.09 eV above the valence-band top its energy is below zero, so it would form until it had pushed the Fermi level back."]}, "run_times": {"this_property": ["Our DFT code, r²SCAN single point (11 atoms, 80 k-points): 6 s on 4 vCPUs (AMD EPYC).", "Our DFT code, HSE06 single point with band energies (11 atoms, 48 k-points, bands at 2 k-points): 16 s on 16 vCPUs (AMD EPYC).", "Our DFT code, r²SCAN single point with band energies (11 atoms, 144 k-points, bands at 4 k-points): 8 s on 4 vCPUs (AMD EPYC).", "Our DFT code, r²SCAN DFPT Γ-point phonons, permittivity and Born charges with their ground state (11 atoms, 80 k-points, further k-points of its own for the field's response): 67 s on 16 vCPUs (Intel Xeon).", "pydefect, finite-size charge corrections, 19 runs: 2 to 4 s each on 4 vCPUs (AMD EPYC), summing to 53 s.", "Its runs, timed or not, include those on the perfect crystal, and any on an element, but not those behind its hull of competing phases."]}}